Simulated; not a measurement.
{"formula": "CaTiO(PO4)", "space_group": "C2/c", "property": "Bader charges", "method": {"name": "r²SCAN+U (U = 1.4 eV on Ti), with Bader's analysis of the density", "program": "our DFT code", "known_error": "In our tests on over 100 crystals, our DFT code's and VASP's mean charges of an element differed by 0.01 e in the median, and by about 0.3 e at most, in perchlorates, where our DFT code's match a calculation with all the electrons."}, "notes": ["Sites are numbered by element in the order of the structure's list, and are given only where an element's atoms differ by 0.05 e or more.", "A Bader charge is not an oxidation state: in a salt it's usually smaller, and in an alloy it also counts how the atoms share the space.", "Our own script averages the atoms' charges, and gives any maximum of the density on a bond between two like atoms of a non-metal or metalloid to those atoms.", "The remaining notes are on the crystal's structure and ground state.", "r²SCAN+U can choose the wrong magnetic order, or give one to a crystal that really has none.", "A U can give moments to a compound with one d electron that really has none, as it does the metal SrVO₃, and VO₂, whose ions really pair."], "caution": "The crystal's structure or ground state is in some doubt; see the notes after the results.", "values": {"mean_charges_e": {"Ca": 1.66, "Ti": 2.08, "P": 3.87, "O": -1.52}, "charges_of_unlike_sites_e": {"O1": -1.3, "O2": -1.57, "O3": -1.58}, "mean_basin_volumes_Å3": {"Ca": 12.1, "Ti": 8.4, "P": 2.8, "O": 14.2}}, "structure": {"cell": {"a": 6.624, "b": 8.836, "c": 6.95, "beta": 112.17}, "sites": [["Ca", "4e", 0, 0.3327, 0.25], ["Ti", "4a", 0, 0, 0], ["P", "4e", 0, 0.678, 0.25], ["O", "4e", 0, 0.0814, 0.25], ["O", "8f", 0.1108, 0.2215, 0.6357], ["O", "8f", 0.1644, 0.4269, 0.9115]], "relaxed_in": "r²SCAN+U (U = 1.4 eV on Ti)", "starting_structure": "a calculated one from the Alexandria database"}, "ground_state": {"method": "r²SCAN+U", "program": "our DFT code", "energy_above_hull_meV_per_atom": 2, "magnetic_order": "antiferromagnetic", "kind_of_order_is_decided_in_this_method": false}, "notes_on_the_results": {"notes": ["The remaining notes are on the crystal's structure and ground state.", "The magnetic order is undecided, since the lowest states are too close to rank with confidence.", "The gap depends on the order: in r²SCAN+U and on the same k-points, another state, with a net moment of 1.0 μB per formula unit, has a gap that is 0.15 eV narrower."]}, "run_times": {"this_property": ["Our DFT code, r²SCAN+U single point with Bader charges (32 atoms, 120 k-points, spin-polarised): 45 s on 16 vCPUs (AMD EPYC)."]}}